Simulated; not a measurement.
{"material": "amorphous Sn₆₆Hf₁₈In₁₆ oxide", "nominal_atomic_percent": {"Hf": 6.16, "In": 5.48, "O": 65.75, "Sn": 22.6}, "how_its_cells_were_made": "The learned potential PET-MAD-S 1.6 cooled 6 melts of about 101 atoms (starting temperature 3400 to 3800 K) at 76 to 250 K/ps, with its pressure corrected to DFT's, to 45% of their starting temperature, and then to 300 K in a few ps. VASP, in r²SCAN+rVV10 without spin, then relaxed each glass's atoms and volume at 0 K. Springs kept the hot anions from pairing. So fast a quench leaves more disorder than a real glass has, and the composition may really crystallise or unmix.", "cell": "Number 1 of 6. One cell's values scatter about the glass's.", "atoms_in_the_cell": {"Hf": 6, "In": 6, "O": 67, "Sn": 23}, "structure": {"method": "A learned potential's quench, last relaxed in r²SCAN+rVV10 by our DFT code.", "cubic_cell_side_angstrom": 10.896, "positions_angstrom": {"Hf": [[6.98, 3.07, 4.23], [3.93, 2.62, 3.21], [5.56, 8.51, 6.39], [7.74, 1.37, 6.86], [0.32, 5.19, 10.71], [2.63, 9.98, 7.18]], "In": [[9.68, 7.25, 4.0], [2.32, 6.93, 5.13], [9.54, 2.65, 1.45], [8.85, 7.38, 0.88], [10.52, 9.72, 6.5], [10.66, 1.93, 8.9]], "O": [[5.03, 3.78, 1.96], [0.71, 6.39, 3.7], [4.65, 9.57, 10.18], [6.89, 7.79, 8.23], [3.54, 0.67, 2.64], [2.6, 3.38, 6.34], [10.2, 0.58, 10.47], [9.51, 9.14, 4.8], [7.97, 1.61, 0.49], [1.84, 5.63, 1.37], [0.03, 7.1, 0.43], [10.56, 0.64, 5.14], [1.92, 8.89, 8.96], [9.02, 10.84, 7.47], [1.68, 6.06, 9.37], [6.65, 4.01, 10.47], [4.93, 2.5, 4.98], [4.04, 3.37, 8.5], [10.02, 3.41, 10.35], [6.41, 10.2, 7.36], [3.2, 4.75, 3.39], [2.59, 2.7, 1.32], [8.3, 3.14, 5.79], [6.96, 5.03, 8.12], [3.89, 5.93, 8.0], [3.87, 4.56, 10.64], [3.68, 0.61, 8.22], [1.51, 8.8, 5.97], [1.93, 2.51, 3.65], [5.18, 6.84, 10.14], [8.43, 10.6, 2.46], [6.25, 4.83, 4.26], [0.09, 2.77, 7.03], [9.46, 9.1, 10.16], [10.72, 1.1, 2.18], [6.78, 6.95, 5.89], [5.0, 1.65, 10.61], [1.47, 10.44, 3.39], [4.41, 7.23, 5.07], [8.58, 2.41, 8.42], [7.28, 8.79, 0.73], [4.17, 9.92, 5.51], [5.11, 9.59, 2.43], [5.96, 1.55, 2.77], [1.95, 0.91, 10.48], [10.83, 3.64, 4.51], [9.08, 5.71, 10.54], [1.39, 9.71, 0.89], [0.75, 10.88, 8.03], [9.43, 8.14, 7.5], [8.03, 6.86, 2.83], [2.55, 0.84, 5.97], [7.3, 0.93, 4.9], [5.32, 6.76, 2.08], [5.95, 1.8, 7.64], [2.69, 8.02, 3.21], [3.22, 7.61, 0.59], [1.15, 5.61, 6.42], [9.56, 5.14, 7.99], [1.47, 3.46, 9.37], [10.38, 8.58, 2.39], [7.85, 3.34, 2.45], [6.55, 8.91, 4.5], [9.15, 5.96, 5.52], [10.76, 4.27, 1.69], [7.29, 10.72, 9.7], [4.0, 8.55, 7.7]], "Sn": [[10.08, 4.36, 6.19], [1.08, 2.05, 5.41], [8.1, 9.34, 8.46], [3.31, 7.48, 9.37], [6.65, 10.58, 3.46], [3.86, 5.49, 1.53], [8.17, 6.53, 7.24], [10.32, 10.4, 3.44], [3.4, 9.82, 3.68], [3.15, 2.59, 10.27], [0.66, 10.06, 9.95], [1.36, 7.82, 1.73], [8.49, 10.57, 0.39], [4.09, 2.1, 6.79], [8.36, 4.16, 9.38], [2.24, 4.71, 7.86], [5.41, 0.21, 9.12], [1.76, 0.8, 1.66], [1.2, 4.47, 3.12], [6.24, 6.76, 3.94], [6.35, 2.61, 1.01], [5.28, 8.38, 0.74], [5.27, 5.01, 9.21]]}}, "density": {"method": "The volume that VASP's r²SCAN+rVV10 gave after the learned potential's quench.", "known_error": "It was 4% from the measured density (root mean square) in 45 oxide glasses and dense films.", "g_per_cm3": 7.14}, "thermal_conductivity": {"method": "Calculated by the harmonic theory of Allen and Feldman, in r²SCAN+rVV10 without spin, by our plane-wave PAW DFT code. That relaxed the cell's atoms again at its volume, to 0.003 eV/Å, and found its force constants by perturbation theory, at 500 eV and Γ. They were interpolated to 4×4×4 wavevectors, with the long-ranged forces of the Born charges. A mode's diffusivity sums its couplings to the others by the heat flux, and we gave that sum's delta function a Gaussian's standard deviation of 1.1 meV, which is four spacings of the lower half of the modes. The modes have Bose–Einstein statistics, and the structure is frozen at every temperature. Anharmonicity, the long free paths of sound waves, any electrons' heat and a film's interfaces are left out.", "known_error": "It usually reads low, and it failed its check on films. For about 55 bulk oxide glasses at room temperature, it gave a median 0.8 of the measured value, and 0.65 to 1.1 for eight in ten. About a quarter of those were measured as diffusivities, which we multiplied by our own heat capacities. For 19 oxide and nitride films the median was 0.8 too, but that range was 0.5 to 1.6, and it predicted the changes between one laboratory's films no better than assuming none. In–Zn and In–Ga–Zn oxides read 0.45 to 0.75, and no oxide of Hf or Zr could be checked. Other temperatures are nearly unchecked, and the cold values can be much lower still, as Si₃N₄'s was at 100 K.", "cautions": ["Some of these results are doubtful; see the notes after them."], "at_300_k_w_per_m_k": 0.842, "along_x_y_and_z_at_300_k_w_per_m_k": [0.852, 0.842, 0.831], "by_temperature_w_per_m_k": {"100 K": 0.44, "150 K": 0.597, "200 K": 0.708, "250 K": 0.786, "300 K": 0.842, "400 K": 0.909, "500 K": 0.947, "600 K": 0.969}, "notes_on_the_results": {"cautions": ["In this cell, the Bragg reflections are near or over our limit for a glass, so there may be some crystalline order."]}}, "dielectric_response": {"method": "Perturbation theory in r²SCAN+rVV10 by our DFT code, on a shifted 2×2×2 mesh, with the ions' part from the harmonic modes at Γ. One soft mode can dominate that part in a cell.", "known_error": "These weren't themselves checked against measurements. In 356 oxide cells both constants were a median 2% above those of a method in VASP, whose static constant erred by about 25% against measured oxides. That one was 1.6 to 1.8 times too high for five of nine films with much La or Zr, and only 0.4 to 0.6 of the four highest measured constants, those of Nb₂O₅, SrTa₂O₆, LaLuO₃ and a bismuth borate.", "electronic_dielectric_constant": 4.31, "static_dielectric_constant": 15.8, "mean_born_charges_e": {"Hf": 4.79, "In": 3.4, "O": -2.16, "Sn": 4.16}}, "notes_on_the_results": {"remarks": ["1 of the 6 melts showed Bragg peaks at first, and ended amorphous only when cooled again, faster."]}, "run_times": ["r²SCAN+rVV10 relaxation, perturbation theory with a field and Allen–Feldman sums in our DFT code (102 atoms): 595 s on 16 vCPUs (AMD EPYC)."]}